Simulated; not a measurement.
{"formula": "Ba2SrGe2", "space_group": "Immm", "property": "plasma frequency and Fermi velocity", "method": {"name": "r²SCAN", "program": "The DFT code and BoltzTraP2 26.3.1", "known_error": "In our tests on 28 metals, its plasma frequencies missed the measured ones by 13% in the median and were mostly too high, most of all in the magnets Fe and FeSn, at 1.7 and 2.6 times the measured."}, "notes": ["BoltzTraP2 interpolated the bands from 497 irreducible k-points. The sums over the Fermi surface are at 300 K, without spin–orbit coupling. The plasma frequency is Drude's, unscreened. All electrons are taken to have one mean free path λ, which isn't calculated. Correlations that make electrons heavier are left out."], "caution": "Some of these results are doubtful; see the notes after them.", "structure": {"cell": {"a": 5.008, "b": 7.064, "c": 10.017}, "sites": [["Ba", "4i", 0, 0, 0.3062], ["Sr", "2b", 0, 0.5, 0.5], ["Ge", "4g", 0, 0.3055, 0]], "relaxed_in": "r²SCAN", "starting_structure": "a calculated one from the Alexandria database"}, "values": {"plasma_frequency_eV": 0.91, "rms_fermi_velocity_1e5_m_per_s": 3.43, "resistivity_times_mean_free_path_1e-16_ohm_m2": 219, "lowest_plasma_frequency_eV": 0.69, "highest_plasma_frequency_eV": 1.08, "resistivity_times_mean_free_path_along_best_axis_1e-16_ohm_m2": 151, "resistivity_times_mean_free_path_along_worst_axis_1e-16_ohm_m2": 327}, "ground_state": {"method": "r²SCAN", "program": "dft", "energy_above_hull_meV_per_atom": 96, "magnetic_order": "none"}, "notes_on_the_results": {"notes": ["The plasma frequency is 1.08 eV along a, 0.92 along c and 0.69 along b, with a root mean square of 0.91. On their own k-mesh, these sums have 0.095 states per eV and atom at the Fermi level.", "The resistivity times λ is 151 × 10⁻¹⁶ Ω m² along a, 250 along c and 327 along b, with a harmonic mean of 219.", "In this method it has few carriers, whose number rests on a slight overlap of the bands, so these figures are only rough."]}, "run_times": {"this_property": ["r²SCAN single point with band energies, 2 runs (5 atoms, 256 k-points): 13 s (bands at 100 k-points) and 18 s (bands at 192 k-points) on 4 vCPUs.", "r²SCAN single point with band energies, 3 runs (5 atoms, 256 k-points): from 5 s to 18 s (both of those: bands at 320 k-points) on 16 vCPUs, summing to 36 s.", "BoltzTraP2, band interpolation and Boltzmann transport, 3 runs (5 atoms, 3 bands): from 2 s (100 irreducible k-points) to 3 s (497 irreducible k-points) on 4 vCPUs (AMD EPYC), summing to 7 s.", "Together these used 12 vCPU-minutes."]}}